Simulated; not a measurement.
{"formula": "TbZn3", "space_group": "Pnma", "property": "electric field gradients and quadrupole couplings", "method": {"name": "r²SCAN", "program": "our DFT code", "known_error": "In our tests on 74 crystals, 83 quadrupole couplings of various elements lay typically 10% from the measured ones, and within 25% four times in five, though small ones can be far off."}, "notes": ["The gradients are for atoms at rest. Vzz is the tensor's principal value of largest size. A coupling is the size of eQVzz/h, for the isotope's tabulated quadrupole moment Q (Stone, IAEA, INDC(NDS)-0833, 2021). A site's number counts its element's sites in the structure's order.", "In our tests on five metals of lanthanides with 4f in the core, each relaxed in both codes, our DFT code's and VASP's gradients at atoms other than the lanthanide and Pt differed by up to a quarter, and small ones and their asymmetries by more.", "Any hyperfine field from the 4f moments of Tb is left out.", "The remaining notes are on the crystal's structure and ground state.", "Tb is calculated as trivalent, with its 4f electrons held in the core, so their moment and levels are left out. Its PAW file is pslibrary's, regenerated with an added f projector that was set by agreement with VASP."], "caution": "Some of these results are doubtful; see the notes after them.", "values": {"sites": {"Tb": {"Vzz_1e21_V_per_m2": null}, "Zn1": {"Vzz_1e21_V_per_m2": 3.38, "asymmetry": 0.51, "Vzz_axis": "towards a neighbouring Zn", "isotope": "67Zn", "quadrupole_coupling_size_MHz": 9.96, "highest_NQR_line_MHz": 2.86}, "Zn2": {"Vzz_1e21_V_per_m2": 3.75, "asymmetry": 0.56, "Vzz_axis": "at 67° to its shortest bond (to Zn)", "isotope": "67Zn", "quadrupole_coupling_size_MHz": 11.1, "highest_NQR_line_MHz": 3.14}, "Zn3": {"Vzz_1e21_V_per_m2": 2.85, "asymmetry": 1.0, "isotope": "67Zn", "quadrupole_coupling_size_MHz": 8.41, "highest_NQR_line_MHz": 2.23}}}, "structure": {"cell": {"a": 6.642, "b": 4.354, "c": 9.982}, "sites": [["Tb", "4c", 0.2192, 0.25, 0.1594], ["Zn", "4c", 0.0852, 0.25, 0.8531], ["Zn", "4c", 0.2777, 0.25, 0.4549], ["Zn", "4c", 0.4637, 0.25, 0.8942]], "relaxed_in": "r²SCAN", "starting_structure": "a calculated one from the Materials Project"}, "ground_state": {"method": "r²SCAN", "program": "our DFT code", "energy_above_hull_meV_per_atom": 0, "magnetic_order_without_4f_moments": "none"}, "notes_on_the_results": {"notes": ["In 10²¹ V/m², Vzz comes out as +5.77 (asymmetry 0.22) at Tb. That isn't given as a value, since the 4f electrons are frozen as a round shell, which leaves out their own gradient.", "Where the asymmetry is near 1, Vzz's sign and axis say little."]}, "run_times": {"this_property": ["Our DFT code, r²SCAN single point with electric field gradients, 2 runs (16 atoms): 18 s (320 k-points) and 26 s (660 k-points) on 16 vCPUs (AMD EPYC)."]}}